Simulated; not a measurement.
{"formula": "SrHI3O9", "space_group": "P2_1/c", "property": "the gap and the moments in a hybrid functional", "method": {"name": "a hybrid functional, starting from the crystal as relaxed in r²SCAN", "program": "dft", "settings": {"hybrid": "PBE0"}, "run_in": "PBE0", "as_run": ["The DFT code calculated the crystal as relaxed in r²SCAN, with no atom moved, in PBE0, which has 25% exact exchange at every range, with the rest of exchange and correlation from PBE."], "in_general": "Bands and any moments are made self-consistent in the hybrid from the ground state's magnetic order, with atoms held and without spin–orbit coupling. The less a crystal screens, the more exact exchange it needs. In our tests against 125 nonmagnetic solids' measured gaps, HSE06 was mostly nearer where PBE0 gave under 5 eV, which averaged 0.5 too wide. PBE0 was nearer above. Beyond 6.5 eV both fell short. The DFT code gives the levels and the moments, and our own scripts find the band edges among them."}, "notes": ["The DFT code calculated the crystal as relaxed in r²SCAN, with no atom moved, in PBE0, which has 25% exact exchange at every range, with the rest of exchange and correlation from PBE."], "structure": {"cell": {"a": 7.085, "b": 16.1, "c": 7.385, "beta": 93.13}, "sites": [["Sr", "4e", 0.2401, 0.0437, 0.376], ["H", "4e", 0.0545, 0.63, 0.8138], ["I", "4e", 0.1515, 0.2307, 0.0324], ["I", "4e", 0.2667, 0.5256, 0.3772], ["I", "4e", 0.3814, 0.6859, 0.8641], ["O", "4e", 0.1147, 0.5144, 0.1736], ["O", "4e", 0.1401, 0.1849, 0.259], ["O", "4e", 0.1528, 0.1628, 0.6152], ["O", "4e", 0.1764, 0.0547, 0.0191], ["O", "4e", 0.1785, 0.6114, 0.769], ["O", "4e", 0.2198, 0.7455, 0.4695], ["O", "4e", 0.4094, 0.2213, 0.0129], ["O", "4e", 0.4459, 0.615, 0.0454], ["O", "4e", 0.478, 0.0245, 0.8011]], "relaxed_in": "r²SCAN", "starting_structure": "a calculated one from the Open Quantum Materials Database"}, "values": {"band_gap_by_PBE0_in_eV": 5.32}, "notes_on_the_results": {"notes": ["Band gap (PBE0): 5.32 eV, direct, at the zone-boundary point k = (0.5, 0, 0). r²SCAN's own gap is 3.70 eV, and direct. Here k is in the reciprocal axes of the conventional cell."]}, "run_times": {"this_calculation": ["PBE0 single point with band energies (56 atoms, 8 k-points, bands at 4 k-points): 50 s on 32 vCPUs (AMD EPYC)."]}}